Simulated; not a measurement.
{"formula": "C10H24ClGaN2O2", "space_group": "P-1", "property": "effective masses", "method": {"name": "r²SCAN+rVV10 without spin–orbit coupling or phonons, as the bare bands' conductivity masses, averaged over each edge's carriers at 300 K", "program": "The DFT code and BoltzTraP2 26.3.1"}, "notes": ["A carrier's mass is the harmonic mean over directions.", "The distance to the next band is the least at one k-point, among the states within 0.1 eV of the edge.", "Values are capped at 50 mₑ. A heavier mass is only rough, and the interpolation's noise can make it far too light.", "Coordinates of k are in the reciprocal axes of the conventional cell.", "The remaining notes are on the crystal's structure and ground state.", "In a crystal of molecules, the gap in r²SCAN+rVV10 was typically 35 to 45% narrower than by G₀W₀ in our tests."], "caution": "Some of these results are doubtful; see the notes after them.", "structure": {"cell": {"a": 7.64, "b": 7.854, "c": 11.77, "alpha": 99.13, "beta": 92.01, "gamma": 103.05}, "sites": [["N", "2i", 0.2151, 0.2237, 0.217], ["N", "2i", 0.2627, 0.1384, 0.7131], ["H", "2i", -0.0144, 0.7867, 0.9931], ["H", "2i", 0.0554, 0.4039, 0.2568], ["H", "2i", 0.1188, 0.5209, 0.9404], ["H", "2i", 0.1275, 0.621, 0.4513], ["H", "2i", 0.1461, 0.2033, 0.564], ["H", "2i", 0.181, 0.9475, 0.4848], ["H", "2i", 0.1998, 0.4531, 0.1455], ["H", "2i", 0.1895, 0.3717, 0.6878], ["H", "2i", 0.2305, 0.0876, 0.0482], ["H", "2i", 0.2416, 0.6297, 0.5868], ["H", "2i", 0.2461, 0.6343, 0.8401], ["H", "2i", 0.2601, 0.3625, 0.3869], ["H", "2i", 0.283, 0.7214, 0.9902], ["H", "2i", 0.3219, 0.3297, 0.8636], ["H", "2i", 0.3606, 0.7198, 0.4743], ["H", "2i", 0.3714, 0.3239, 0.6073], ["H", "2i", 0.3608, 0.9132, 0.713], ["H", "2i", 0.3977, 0.0753, 0.1526], ["H", "2i", 0.3947, 0.2079, 0.3512], ["H", "2i", 0.4116, 0.2762, 0.0977], ["H", "2i", 0.3973, 0.1335, 0.8703], ["H", "2i", 0.4454, 0.4129, 0.2989], ["H", "2i", 0.4581, 0.0457, 0.6112], ["H", "2i", 0.515, 0.2936, 0.7906], ["Ga", "2i", 0.0089, 0.9777, 0.7501], ["C", "2i", 0.0412, 0.7596, 0.9088], ["C", "2i", 0.1118, 0.3456, 0.1801], ["C", "2i", 0.1873, 0.8781, 0.5586], ["C", "2i", 0.1808, 0.6519, 0.921], ["C", "2i", 0.2328, 0.7016, 0.5152], ["C", "2i", 0.2408, 0.2666, 0.6382], ["C", "2i", 0.3195, 0.1617, 0.1228], ["C", "2i", 0.3364, 0.308, 0.3199], ["C", "2i", 0.3323, 0.993, 0.6495], ["C", "2i", 0.3825, 0.2297, 0.8157], ["O", "2i", 0.0187, 0.8481, 0.6059], ["O", "2i", 0.1229, 0.9218, 0.8754], ["Cl", "2i", 0.138, 0.8065, 0.2322]], "relaxed_in": "r²SCAN+rVV10", "starting_structure": "a measured one from the Crystallography Open Database"}, "values": {"electron_mass_mₑ": 2.0, "electron_masses_by_direction_mₑ": {"at 15° from [1−10]": 1.5, "at 29° from [110]": 2.2, "at 11° from [111]": 2.5}, "electron_density_of_states_mass_mₑ": 1.8, "effective_density_of_conduction_states_at_300_K_per_cm3": 6.1e+19, "conduction_bottom_at": "Γ", "distance_to_the_next_conduction_band_eV": 0.07, "hole_mass_mₑ": 6.3, "hole_masses_by_direction_mₑ": {"along c": 2.2, "at 10° from b": "over 50", "at 2° from the normal to the bc plane": "over 50"}, "hole_density_of_states_mass_mₑ": 8.6, "effective_density_of_valence_states_at_300_K_per_cm3": 6.3e+20, "valence_top_at": "zone-boundary point k = (0.5, −0.5, 0)", "distance_to_the_next_valence_band_eV": 0.04}, "ground_state": {"method": "r²SCAN+rVV10", "program": "dft", "energy_above_hull_meV_per_atom": 130, "magnetic_order": "none"}, "notes_on_the_results": {"notes": ["Holes, whose edge lies at the zone-boundary point k = (0.5, −0.5, 0): 2.19 mₑ along c, 52 at 10° from b and 280 at 2° from the normal to the bc plane, with a harmonic mean of 6.27. Their density-of-states mass, with all bands and valleys, is 8.55 mₑ. At the edge's own wavevector, the next band lies 0.24 eV lower. Among the states within 0.1 eV of the edge, that vertical distance falls to about 0.04 eV.", "The remaining notes are on the crystal's structure and ground state.", "Its volume ends 6% smaller than in the measured structure from which it began. The calculation leaves out thermal and zero-point expansion."], "on_the_method": {"known_error": "We have no test on crystals of molecules or on bands as narrow as its holes', whose masses depend strongly on the functional, and whose real carriers often hop as small polarons."}}, "run_times": {"this_property": ["r²SCAN+rVV10 single point with band energies, 5 runs (80 atoms, 18 k-points): from 23 s (bands at 46 k-points) to 73 s (bands at 301 k-points) on 16 vCPUs, summing to 4.5 min.", "BoltzTraP2, band interpolation and Boltzmann transport (80 atoms, 6 bands, 581 irreducible k-points): 7 s on 4 vCPUs (AMD EPYC).", "Together these used 72 vCPU-minutes."]}}